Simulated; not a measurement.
{"formula": "Nd2(CO3)3", "space_group": "I2_13", "property": "relaxed structure and formation energy", "method": {"name": "r²SCAN", "program": "our DFT code", "known_error": "On compounds of trivalent lanthanides with 4f in the core in our tests, it missed measured volumes by 1.5% and five formation enthalpies by 0.1 eV per atom on average. Its competing phases and elements may have used any of our builds. Put on one zero, their energies agreed within 0.13 meV per atom in nine of ten, but about one magnetic run in fifty ended in another state."}, "notes": ["A learned potential took the relaxation's first steps, and DFT finished it. No distortion of lower symmetry was looked for, except any that an order of spins or orbitals brings, so the crystal may be unstable against one.", "The hull is built from a list of measured and predicted phases of these elements, in the same method. Most of those were relaxed by a learned potential and then loosely by DFT, which in a few left the potential's cell as it was.", "A label such as O1 counts that element's sites, in the structure's order.", "The formation energy is relative to double hcp Nd, graphite and O₂ molecules.", "Our list of phases has no other structure of this formula, so none was compared.", "Nd is calculated as trivalent, with its 4f electrons held in the core, so their moment and levels are left out. Its PAW file is pslibrary's, regenerated with an added f projector that was set by agreement with VASP.", "Holding 4f in the core leaves false steps in formation energy from one lanthanide to the next. In our tests against measurement, and relative to La₂O₃, the sesquioxides in plain r²SCAN are bound too weakly by 0.4 eV for each Pr, 0.25 for Nd and 0.1 for Sm, and too strongly by up to 0.1 for Tb to Er and 0.2 for Tm. Gd's and Lu's, with 4f in the valence, are 0.15 and 0.2 too weak on that scale. The steps are smaller in alloys. The energy above the hull mostly cancels these steps. A frozen 4f shell overstates the lanthanides' contraction. In our r²SCAN tests against measured cells, insulators' volumes were typically 2% too large with Pr or Nd and 1 to 2% too small with Dy to Tm, against 0.5% too large with Y, La or Lu.", "The gap in r²SCAN is usually too narrow, but the 4f levels that are left out, above all Pr's and Tb's, can really lie inside a wide gap, and make the real one narrower still."], "structure": {"cell": {"a": 9.387}, "sites": [["Nd", "8a", 0.0259, 0.0259, 0.0259], ["C", "12b", 0.3324, 0, 0.25], ["O", "12b", 0.4698, 0, 0.25], ["O", "24c", 0.0064, 0.369, 0.2667]], "relaxed_in": "r²SCAN", "before_relaxation": {"source": "a guess, made by putting other elements into another crystal's structure, and relaxing or resizing it with learned potentials", "space_group": "I2_13", "cell": {"a": 9.404}, "sites": [["Nd", "8a", 0.0273, 0.0273, 0.0273], ["C", "12b", 0.3334, 0, 0.25], ["O", "12b", 0.4703, 0, 0.25], ["O", "24c", 0.0037, 0.3692, 0.2676]]}}, "values": {"formation_energy_eV_per_atom": -2.423, "energy_above_hull_meV_per_atom": 0, "band_gap_eV": 6.2, "gap_is_direct": false, "least_direct_gap_eV": 6.26, "density_g_per_cm3": 3.76, "volume_Å3_per_atom": 14.77, "magnetic_order_without_4f_moments": "none", "dimensions_of_bonding": 3, "is_polar": false, "nearest_neighbours_Å": {"C–O": 1.28, "Nd–O": 2.46}, "neighbours": {"Nd": "9 O (3 at 2.46, 3 at 2.48 and 3 at 2.60 Å)", "C": "3 O (2 at 1.28 and 1 at 1.29 Å)", "O1": "1 C at 1.29 Å and 2 Nd at 2.60 Å", "O2": "1 C at 1.28 Å and 2 Nd at 2.46 and 2.48 Å"}, "lowest_mixture_of_other_formulas": [{"formula": "Nd2O2(CO3)", "space_group": "Cmcm", "share_of_atoms": 0.571, "formation_energy_eV_per_atom": -2.974, "structure_is_from": "the Materials Project"}, {"formula": "CO2", "space_group": "Pa-3", "share_of_atoms": 0.429, "formation_energy_eV_per_atom": -1.365, "structure_is_from": "the Materials Project"}], "energy_above_that_mixture_meV_per_atom": -139}, "notes_on_the_results": {"notes": ["Through its 9 O, Nd shares edges with 3 Nd and 3 C, and corners with 3 Nd and 3 C. Through its 3 O, C shares edges with 2 Nd, and corners with 2 Nd.", "The relaxed crystal is itself among the listed phases, one built by analogy.", "No moments survive from a start with parallel spins.", "The band gap is indirect, from H to a point near k = (0.2, 0.07, 0.13). The least direct gap lies at a point near k = (0.2, 0, 0.07). Here k is in the reciprocal axes of the conventional cell."]}, "run_times": {"relaxation_and_ground_state": ["The learned potential PET-OMat, first guess at the structure, which DFT may not use (28 atoms): 12 s on 4 vCPUs (AMD EPYC).", "Our DFT code, r²SCAN single point, 2 runs (28 atoms): 19 s (3×3×3 k-mesh, spin-polarised) and 24 s (5×5×5 k-mesh) on 4 vCPUs (Intel Xeon).", "Our DFT code, r²SCAN relaxation (28 atoms, 3×3×3 k-mesh, 6 steps): 17 s on 4 vCPUs (Intel Xeon).", "Our DFT code, r²SCAN single point with band energies, 3 runs (28 atoms, 3×3×3 k-mesh): from 14 s (bands at 19 k-points) to 23 s (bands at 27 k-points) on 16 vCPUs (Intel Xeon), summing to 53 s.", "Together these used 19 vCPU-minutes."]}}